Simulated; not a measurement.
{"material": "amorphous SiO₂/largely crystalline HfO₂ with an oxide layer of 50% Bi and 50% La", "family": "dipole layers between amorphous silica and largely crystalline hafnia", "design": {"dopant": "La", "codopant": "Bi", "share": 50}, "added_cations_1e14_per_cm2": {"Bi": 3.63, "La": 3.63}, "method": "Learned potentials made this structure. NEP89 quenched the two films, and PET-MAD relaxed them, and then, with every mass set to 25 u, melted the middle of the stack at 5000 K, held it at 3200 K for 4.5 ps, cooled it to 1400 K in 9 ps and then to 100 K, and relaxed it. r²SCAN at 500 eV (PAW, Γ point, dipole correction) then relaxed it for up to 12 steps, towards 0.12 eV/Å. Atoms tagged 0 stayed where the potentials put them, and those tagged 2 moved as one body. The undoped stacks' and crystalline oxides' values were calculated beforehand in the DFT code, with the same PAW files. A threshold shift is the vacuum step of a blank, which is the same stack with a layer of HfO₂, less this stack's.", "check_against_measurements": "This method missed its check: for six elements, differences between mean shifts were 0.32 V off, where 0.25 was allowed and predicting no change gives 0.44. That supports a large change's direction, and not its size. The other quantities are unchecked. No measured shift was compared for Bi.", "limits": "There is no silicon channel, gate metal or fixed charge, and the layer was put at the interface by hand. The potentials have no explicit long-range electrostatics. PET-MAD's energies favour large dipoles more than r²SCAN's do, so it probably exaggerates differences between layers. The slab's free faces can set its gap. The melt's height is fixed by an assumed volume for each oxide, which the added thickness mostly repeats.", "note": "This is one small glass. Its step scatters from glass to glass by 0.6 to 1.2 V, depending on the layer, so only the mean of many is a prediction. A state's shares are as the DFT code divides it among the atoms, and another division would give other shares.", "zero_of_the_shifts": "The blank only adds HfO₂ to HfO₂, which should shift nothing, yet its vacuum step lies 0.26 ± 0.05 V from that of the stack with no layer, for an unknown cause. So the zero of these shifts is unsure by about that much, and those from the blank were mostly more negative than the measured ones.", "threshold_shift_of_all_cells_V": {"mean": -0.727, "standard_error": 0.077, "cells": 128, "mean_from_the_stack_with_no_layer": -0.463}, "r2SCAN": {"vacuum_step_hafnia_less_silica_eV": -0.242, "slab_gap_eV": 3.301, "highest_filled_state_shares": {"O": 0.85, "Si": 0.0, "Hf": 0.02, "Bi": 0.09, "La": 0.04}, "lowest_empty_state_shares": {"O": 0.42, "Si": 0.01, "Hf": 0.05, "Bi": 0.49, "La": 0.03}, "threshold_shift_V": -1.024, "largest_force_left_eV_per_angstrom": 0.443, "dopants": {"Bi": {"effective_coordination_number": 4.1, "oxygen_bond_angstrom": 2.21, "share_of_its_oxygens_on_Si": 0.18, "share_of_its_oxygens_on_Hf": 0.71}, "La": {"effective_coordination_number": 4.5, "oxygen_bond_angstrom": 2.384, "share_of_its_oxygens_on_Si": 0.4, "share_of_its_oxygens_on_Hf": 0.4}}, "Si_O_Si_bridges": 44, "oxygens_on_one_Si": 7, "O_O_bonds": 0}, "structure_from_the_learned_potentials": {"cell_angstrom": [10.5, 10.5, 30.0], "elements": "O O Si O O O O O O Si Si O Si Si Si O O O Si O O O Si O O O Si Si O O Si O O O Si O Si O O Si O O O O O Si O Si O Si Si O O Si Si Si O O O O O Si O O O O Si Si O O O O Hf O O Hf Hf O O Hf O O O Hf O O O O O O O O O Hf O O O Hf Hf O O Hf O Hf O O Hf O Hf O Hf O O O Hf O Hf Hf O O O O O Hf Hf O Hf Hf Hf Hf O O O O O O Hf O O O O Hf O O Bi O La O O O O O O O La Bi La La O Bi Bi O O O", "tags": "01111011100000101111101111100001011011100010001001100011011011101101010121122121111122211211222211222111122221212111122222112112111111221122222211111111111111111111", "positions_angstrom": [[4.499, 5.243, 8.315], [1.841, 2.409, 10.052], [6.874, 5.04, 11.257], [6.107, 9.905, 14.22], [1.995, 8.155, 11.823], [5.368, 9.921, 8.145], [6.542, 7.526, 13.092], [9.238, 0.278, 10.318], [0.182, 6.472, 10.536], [0.792, 3.009, 8.966], [7.914, 2.068, 6.691], [8.447, 5.785, 8.825], [2.76, 0.124, 5.951], [0.438, 2.083, 6.181], [9.079, 6.502, 10.16], [2.792, 8.955, 5.538], [1.971, 5.326, 12.092], [8.714, 8.094, 10.209], [0.995, 6.581, 11.959], [8.402, 5.592, 11.324], [10.082, 9.296, 12.184], [0.823, 3.657, 5.796], [3.554, 8.399, 11.054], [6.109, 1.082, 10.14], [7.376, 9.619, 11.872], [8.082, 2.065, 11.765], [1.662, 1.834, 11.574], [3.788, 9.513, 8.338], [1.086, 4.467, 8.247], [6.609, 2.054, 5.686], [2.963, 7.455, 6.368], [3.67, 6.959, 10.352], [4.731, 3.863, 6.061], [6.618, 3.617, 10.541], [4.524, 5.637, 9.913], [4.02, 1.155, 5.532], [3.203, 4.291, 12.378], [8.229, 6.002, 14.476], [4.663, 8.914, 12.11], [8.201, 5.135, 7.368], [9.337, 1.757, 5.938], [6.716, 5.608, 6.799], [0.084, 2.024, 11.992], [8.079, 3.522, 7.395], [2.84, 0.066, 7.57], [6.01, 0.874, 8.561], [6.029, 6.074, 10.339], [5.057, 2.26, 6.219], [9.622, 5.495, 6.597], [9.391, 1.809, 10.872], [6.495, 2.169, 11.294], [3.342, 8.028, 7.845], [1.396, 0.926, 5.491], [5.08, 5.308, 6.786], [1.134, 9.5, 12.601], [6.746, 6.162, 13.894], [7.493, 1.018, 7.882], [1.878, 0.243, 11.84], [3.833, 4.46, 13.835], [1.676, 6.366, 6.385], [4.039, 4.472, 10.958], [6.168, 9.067, 12.857], [9.819, 2.889, 9.721], [4.261, 6.503, 5.988], [3.424, 9.528, 9.92], [6.426, 4.965, 12.805], [0.707, 5.04, 6.735], [8.815, 9.423, 11.147], [0.707, 1.94, 7.763], [2.599, 2.76, 12.468], [5.08, 1.998, 7.832], [5.534, 2.036, 12.523], [9.054, 4.645, 22.97], [5.561, 10.151, 20.803], [7.28, 9.971, 18.819], [3.803, 2.058, 24.076], [7.303, 2.059, 24.078], [9.01, 10.125, 20.812], [5.552, 6.007, 24.451], [2.007, 8.999, 19.037], [2.021, 10.163, 20.799], [3.764, 10.284, 18.935], [2.017, 7.48, 20.559], [9.182, 8.971, 18.965], [0.299, 8.781, 22.694], [9.056, 3.202, 24.5], [3.802, 8.78, 22.691], [2.278, 7.26, 15.871], [7.135, 2.277, 18.703], [3.807, 6.059, 22.492], [5.42, 3.82, 16.92], [5.772, 5.961, 15.19], [7.297, 8.779, 22.693], [9.047, 9.893, 22.977], [7.301, 6.06, 22.492], [9.048, 0.759, 24.45], [2.13, 4.965, 20.828], [0.324, 6.326, 20.29], [5.55, 9.897, 22.98], [7.307, 3.53, 22.684], [2.052, 3.2, 24.494], [0.375, 1.069, 20.385], [2.052, 2.247, 20.68], [5.544, 3.56, 19.056], [9.066, 4.913, 20.788], [0.303, 6.061, 22.491], [5.555, 4.647, 22.969], [5.551, 0.762, 24.457], [0.3, 7.304, 24.08], [0.696, 2.211, 18.54], [3.801, 7.305, 24.08], [3.773, 5.054, 18.786], [9.047, 8.448, 24.505], [5.486, 4.896, 20.827], [1.698, 1.661, 16.601], [2.319, 3.56, 16.962], [7.267, 6.116, 20.445], [0.301, 2.057, 24.074], [2.05, 6.005, 24.447], [3.805, 3.529, 22.682], [2.051, 0.758, 24.447], [0.299, 0.81, 22.491], [7.517, 3.14, 15.096], [7.284, 0.99, 20.324], [7.297, 7.304, 24.081], [3.67, 7.753, 18.706], [2.141, 3.668, 19.114], [2.05, 9.892, 22.975], [5.309, 9.016, 19.007], [3.762, 6.35, 20.323], [5.712, 7.409, 20.192], [0.23, 10.216, 18.913], [8.845, 7.381, 20.149], [7.115, 5.012, 18.831], [3.809, 0.81, 22.493], [2.051, 8.448, 24.503], [3.822, 1.134, 20.434], [0.508, 4.958, 18.882], [7.298, 0.81, 22.494], [0.303, 3.53, 22.68], [5.548, 8.451, 24.509], [2.055, 4.644, 22.969], [9.051, 6.007, 24.449], [5.554, 3.204, 24.495], [9.174, 3.577, 18.865], [0.288, 1.937, 15.364], [5.117, 2.5, 14.686], [0.187, 6.785, 13.276], [5.596, 8.903, 16.991], [8.685, 8.621, 16.937], [1.366, 9.428, 14.155], [5.592, 2.179, 20.664], [10.176, 4.974, 15.926], [1.906, 9.958, 17.044], [3.556, 5.421, 16.298], [3.149, 9.284, 15.5], [10.41, 7.137, 15.617], [9.693, 3.602, 14.31], [3.34, 1.221, 15.496], [7.312, 4.835, 16.374], [7.177, 10.02, 16.33], [9.12, 2.133, 20.428], [0.361, 7.711, 18.645], [3.826, 2.456, 18.873]]}, "structure_after_r2SCAN": {"cell_angstrom": [10.5, 10.5, 30.0], "elements": "O O Si O O O O O O Si Si O Si Si Si O O O Si O O O Si O O O Si Si O O Si O O O Si O Si O O Si O O O O O Si O Si O Si Si O O Si Si Si O O O O O Si O O O O Si Si O O O O Hf O O Hf Hf O O Hf O O O Hf O O O O O O O O O Hf O O O Hf Hf O O Hf O Hf O O Hf O Hf O Hf O O O Hf O Hf Hf O O O O O Hf Hf O Hf Hf Hf Hf O O O O O O Hf O O O O Hf O O Bi O La O O O O O O O La Bi La La O Bi Bi O O O", "tags": "01111011100000101111101111100001011011100010001001100011011011101101010121122121111122211211222211222111122221212111122222112112111111221122222211111111111111111111", "positions_angstrom": [[4.499, 5.243, 8.315], [1.83, 2.364, 10.026], [6.86, 5.252, 11.222], [5.884, 10.247, 13.94], [1.968, 8.151, 11.724], [5.368, 9.921, 8.145], [6.636, 7.789, 13.637], [9.122, 0.326, 10.251], [0.243, 6.426, 10.368], [0.792, 3.009, 8.966], [7.914, 2.068, 6.691], [8.447, 5.785, 8.825], [2.76, 0.124, 5.951], [0.438, 2.083, 6.181], [9.132, 6.556, 10.093], [2.792, 8.955, 5.538], [1.976, 5.342, 12.078], [8.817, 8.156, 10.076], [1.008, 6.578, 11.816], [8.387, 5.788, 11.31], [10.041, 9.406, 12.112], [0.823, 3.657, 5.796], [3.542, 8.339, 11.02], [6.128, 1.19, 10.114], [7.327, 9.484, 11.785], [8.046, 2.153, 11.723], [1.635, 1.792, 11.547], [3.788, 9.513, 8.338], [1.086, 4.467, 8.247], [6.609, 2.054, 5.686], [2.963, 7.455, 6.368], [3.551, 6.92, 10.274], [4.731, 3.863, 6.061], [6.685, 3.81, 10.501], [4.494, 5.651, 9.896], [4.02, 1.155, 5.532], [3.192, 4.261, 12.335], [8.246, 5.844, 14.498], [4.698, 8.665, 12.088], [8.201, 5.135, 7.368], [9.337, 1.757, 5.938], [6.716, 5.608, 6.799], [0.048, 1.982, 11.947], [8.079, 3.522, 7.395], [2.84, 0.066, 7.57], [6.01, 0.874, 8.561], [5.971, 6.218, 10.27], [5.057, 2.26, 6.219], [9.622, 5.495, 6.597], [9.343, 1.829, 10.831], [6.479, 2.352, 11.21], [3.342, 8.028, 7.845], [1.396, 0.926, 5.491], [5.08, 5.308, 6.786], [1.09, 9.453, 12.546], [6.763, 6.223, 14.016], [7.493, 1.018, 7.882], [1.873, 0.215, 11.837], [3.829, 4.374, 13.785], [1.676, 6.366, 6.385], [4.029, 4.466, 10.916], [6.126, 9.113, 12.861], [9.813, 2.917, 9.705], [4.261, 6.503, 5.988], [3.481, 9.517, 9.927], [6.325, 5.315, 12.727], [0.707, 5.04, 6.735], [8.784, 9.443, 11.076], [0.707, 1.94, 7.763], [2.522, 2.759, 12.434], [5.08, 1.998, 7.832], [5.41, 2.317, 12.34], [8.929, 4.209, 22.782], [5.458, 9.719, 20.601], [7.197, 9.588, 18.63], [3.678, 1.622, 23.888], [7.178, 1.623, 23.89], [8.883, 9.68, 20.63], [5.426, 5.571, 24.263], [1.904, 8.586, 18.844], [1.904, 9.737, 20.614], [3.654, 9.866, 18.763], [1.911, 7.054, 20.359], [9.101, 8.532, 18.832], [0.174, 8.345, 22.506], [8.93, 2.766, 24.312], [3.677, 8.344, 22.503], [2.284, 7.095, 15.712], [6.97, 1.819, 18.486], [3.681, 5.623, 22.304], [5.278, 3.462, 16.724], [5.749, 5.834, 15.235], [7.172, 8.343, 22.505], [8.922, 9.457, 22.79], [7.175, 5.624, 22.304], [8.923, 0.323, 24.262], [1.998, 4.549, 20.644], [0.22, 5.896, 20.108], [5.425, 9.461, 22.792], [7.182, 3.094, 22.496], [1.926, 2.764, 24.306], [0.255, 0.643, 20.216], [1.93, 1.821, 20.519], [5.385, 3.144, 18.876], [8.939, 4.457, 20.598], [0.178, 5.625, 22.303], [5.43, 4.211, 22.781], [5.426, 0.326, 24.269], [0.174, 6.868, 23.892], [0.542, 1.786, 18.405], [3.676, 6.869, 23.892], [3.646, 4.625, 18.614], [8.921, 8.012, 24.317], [5.355, 4.474, 20.643], [1.511, 1.294, 16.44], [2.138, 3.142, 16.857], [7.146, 5.683, 20.27], [0.176, 1.621, 23.886], [1.925, 5.569, 24.259], [3.68, 3.093, 22.494], [1.926, 0.322, 24.259], [0.173, 0.374, 22.303], [7.427, 2.917, 14.862], [7.151, 0.589, 20.159], [7.172, 6.868, 23.894], [3.576, 7.345, 18.52], [2.012, 3.246, 18.954], [1.925, 9.456, 22.787], [5.185, 8.602, 18.813], [3.658, 5.928, 20.131], [5.624, 6.976, 19.964], [0.122, 9.79, 18.744], [8.735, 6.918, 19.964], [6.991, 4.549, 18.671], [3.683, 0.374, 22.305], [1.925, 8.012, 24.315], [3.694, 0.709, 20.258], [0.362, 4.528, 18.694], [7.173, 0.374, 22.306], [0.178, 3.094, 22.492], [5.423, 8.015, 24.321], [1.929, 4.208, 22.781], [8.926, 5.571, 24.261], [5.428, 2.768, 24.307], [9.036, 3.143, 18.702], [0.036, 1.638, 15.28], [5.076, 2.076, 14.551], [0.059, 6.922, 12.993], [5.513, 8.711, 16.801], [8.647, 8.352, 16.794], [1.322, 9.287, 14.091], [5.466, 1.77, 20.494], [10.901, 4.87, 15.25], [1.827, 9.64, 16.894], [3.215, 5.056, 16.038], [3.159, 9.07, 15.369], [10.449, 7.025, 15.335], [9.69, 3.419, 14.176], [3.145, 0.936, 15.305], [7.109, 4.479, 16.256], [7.193, 9.811, 16.381], [8.975, 1.697, 20.264], [0.257, 7.289, 18.466], [3.692, 2.016, 18.693]]}, "run_times": ["melt and quench of 2 cells with the learned potential PET-MAD, 64 runs (164 atoms): 2,328 to 7,603 s each on 4 vCPUs (AMD EPYC, Intel Xeon).", "r²SCAN relaxation, 128 runs (164 atoms): 131 to 1,027 s each on 16 vCPUs (AMD EPYC, Intel Xeon).", "HSE06 single point, 4 runs (164 atoms): 417 to 1,067 s each on 16 vCPUs (AMD EPYC, Intel Xeon)."]}